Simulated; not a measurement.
{"formula": "Sn(SeO3)2", "space_group": "P2_1/c", "property": "electric field gradients and quadrupole couplings", "method": {"name": "r²SCAN", "program": "dft", "known_error": "In our tests on 74 crystals, 83 quadrupole couplings of various elements lay typically 10% from the measured ones, and within 25% four times in five, though small ones can be far off."}, "notes": ["The gradients are for atoms at rest. Vzz is the tensor's principal value of largest size. A coupling is the size of eQVzz/h, for the isotope's tabulated quadrupole moment Q (Stone, IAEA, INDC(NDS)-0833, 2021). A site's number counts its element's sites in the structure's order.", "Spin–orbit coupling is left out, which can move the gradients at and beside Sn. In our tests it moved some heavy elements' by next to nothing, and Bi's in Bi₂Se₃ by over half.", "The remaining notes are on the crystal's structure and ground state.", "The gap in r²SCAN is typically 20 to 30% too narrow, by our tests."], "values": {"sites": {"Sn": {"Vzz_1e21_V_per_m2": -3.18, "asymmetry": 0.59}, "Se": {"Vzz_1e21_V_per_m2": -35.8, "asymmetry": 0.1}, "O1": {"Vzz_1e21_V_per_m2": 14.9, "asymmetry": 0.33, "Vzz_axis": "towards a neighbouring Se", "isotope": "17O", "quadrupole_coupling_size_MHz": 9.2, "highest_NQR_line_MHz": 2.7}, "O2": {"Vzz_1e21_V_per_m2": 14.9, "asymmetry": 0.44, "Vzz_axis": "towards a neighbouring Se", "isotope": "17O", "quadrupole_coupling_size_MHz": 9.2, "highest_NQR_line_MHz": 2.67}, "O3": {"Vzz_1e21_V_per_m2": 14.2, "asymmetry": 0.52, "Vzz_axis": "towards a neighbouring Se", "isotope": "17O", "quadrupole_coupling_size_MHz": 8.79, "highest_NQR_line_MHz": 2.52}}}, "structure": {"cell": {"a": 4.809, "b": 8.595, "c": 7.032, "beta": 111.4}, "sites": [["Sn", "2a", 0, 0, 0], ["Se", "4e", 0.3615, 0.1506, 0.6878], ["O", "4e", 0.0825, 0.0642, 0.7429], ["O", "4e", 0.2779, 0.1571, 0.198], ["O", "4e", 0.3496, 0.6536, 0.5798]], "relaxed_in": "r²SCAN", "starting_structure": "a calculated one from the Materials Project"}, "ground_state": {"method": "r²SCAN", "program": "dft", "energy_above_hull_meV_per_atom": 0, "magnetic_order": "none"}, "notes_on_the_results": {"notes": ["By Löwdin's projections, O1's p orbital along the axis of Vzz holds 1.39 electrons, and the two across it 1.81 each on average; O2's p orbital along the axis of Vzz holds 1.39 electrons, and the two across it 1.81 each on average; O3's p orbital along the axis of Vzz holds 1.39 electrons, and the two across it 1.79 each on average. These counts move charge from anions to cations, so they compare only between sites with like neighbours, and to about 0.03 electron. They can explain a change of tens of percent in a gradient, but no smaller one."]}, "run_times": {"this_property": ["r²SCAN single point with electric field gradients (18 atoms, 144 k-points): 6 s on 16 vCPUs (AMD EPYC).", "r²SCAN single point (18 atoms, 144 k-points): 11 s on 16 vCPUs (AMD EPYC).", "Together these used 4.5 vCPU-minutes."]}}